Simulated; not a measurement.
{"formula": "Ag2TiF6", "space_group": "P4_2/mnm", "property": "point defect", "of": {"defect": "Nb on Ti's site"}, "method": {"name": "r²SCAN supercell at one k-point, searched from several starting structures in PBEsol, relaxed in VASP, given its energies by single points in our DFT code, corrected for its size, and set against HSE06's band edges", "program": "VASP 6.6.1 for the supercells' structures, with our DFT code for their energies, our DFT code for the band edges and the permittivity, and pydefect 0.10.1 for the correction", "known_error": "Twenty donors' levels were 0.15 eV from measured ones on average, but the seven deeper than 0.1 eV were 0.4 off and the worst 1.4; formation energies were 0.5 eV off for Schottky and Frenkel pairs, nearly all in halides, and a like calculation of neutral oxygen vacancies was 0.8 eV off. All those tests but the oxygen vacancies' had VASP's energies for the supercells, and not our DFT code's. The cells weren't relaxed again in our DFT code, which would usually change the energies only slightly. A capture's relaxation and emission peak are more sensitive to that."}, "notes": ["Charges from +1 to −1 were calculated, in a supercell of 72 atoms whose images lie 10.4 Å apart. There, at one mean-value k-point, away from Γ, VASP relaxed eleven defect structures with PBEsol, and then, with r²SCAN, the best at each charge that the defect held. A relaxation stops, often at its first step in the second functional, once it is predicted to gain under 4 meV more in the first or 8 meV in the second, and that gain is counted. One that runs out of steps may have up to 50 meV left. The size correction (after Kumagai and Oba) uses a static permittivity of 7.8 to 8.9 by axis.", "Each charge's spin was chosen at a k-point that splits degenerate levels, and in PBEsol unless another came close there, so a higher one may be the true one. Only the nearest neighbours are listed, so longer bonds may be left out. HSE06 often makes so wide a gap too narrow, by a few tenths of an eV or, in the widest, by over 2 eV, so levels may lie further from one edge or both than is given, and one just inside the true gap may be missed. The edges' error also passes into the formation energies of charged states, and of those with a shallow or localised carrier.", "The remaining notes are on the crystal's structure and ground state.", "r²SCAN puts Cu's and Ag's filled d levels too high, so such a compound's gap is typically 1 to 2 eV too narrow, and can close."], "caution": "Some of these results are doubtful; see the notes after them.", "structure": {"cell": {"a": 5.188, "c": 10.321}, "sites": [["Ag", "4e", 0, 0, 0.3406], ["Ti", "2a", 0, 0, 0], ["F", "4f", 0.2548, 0.2548, 0], ["F", "8j", 0.3226, 0.3226, 0.3683]], "relaxed_in": "r²SCAN", "starting_structure": "a calculated one from the Alexandria database"}, "values": {"host_band_gap_eV": 4.22, "stable_charges": [1, 0], "further_charges_may_be_stable": true, "transition_levels": [{"charges": "+1/0", "above_valence_band_eV": 3.01, "below_conduction_band_eV": 1.21}], "formation_energy_with_fermi_level_at_valence_band_top_eV": {"+1": -1.07, "0": 1.94}, "formation_energy_with_fermi_level_in_mid_gap_eV": 1.04, "growth_for_these_energies": {"favours_the_defect": "most", "chemical_potentials_from_elements_at_0_K_eV": {"Nb": -7.44, "Ti": -7.88}, "in_equilibrium_with": ["elemental Ag", "solid AgNbF₆ from the Materials Project"]}, "unpaired_electrons": {"+1": 0, "0": 1}, "capture_of_a_carrier": {"charge_before": 0, "captures": "hole", "zero_phonon_line_eV": 3.01, "relaxation_energy_eV": 0.94, "mean_phonon_energy_meV": 56, "huang_rhys_factor": 16.7, "classical_barrier_to_nonradiative_capture_eV": 1.13, "emission_peak_if_radiative_eV": 2.07, "emission_width_at_300_K_eV": 0.61}}, "ground_state": {"method": "r²SCAN", "program": "our DFT code", "energy_above_hull_meV_per_atom": 11, "magnetic_order": "none"}, "notes_on_the_results": {"notes": ["Aligned by the mean electrostatic potential, HSE06's valence-band top lies 1.02 eV below r²SCAN's, and its conduction-band bottom 0.68 eV above r²SCAN's, whose gap is 2.52 eV with the supercell's settings. Unless it is said below, a deep level stays put while those edges move, so its depth changes by that edge's shift.", "The formation energies and levels are from single points in our DFT code with r²SCAN, at the same k-point, on the structures that VASP relaxed: the perfect cell's and the defect's at charges of +1, 0 and −1. The elements' energies are our DFT code's too, as the chemical potentials are. The structures, the spins, the orbitals that decide which states count and the relaxation that follows a capture are VASP's. So are r²SCAN's own gap and band edges above, and the energy by which the perfect crystal traps a carrier, which therefore compares only roughly with the energies here.", "At a charge of +1, it has 6 F at 1.94 Å, where Ti had 6 F at 1.88 Å. At a charge of 0, with one unpaired electron and 88% of the atoms' spin on one Nb, it has 6 F at 1.95 to 2.03 Å, where Ti had 6 F at 1.88 Å.", "At a charge of 0 the defect can capture a hole from the valence-band top, which frees 3.01 eV. The atoms then move, by 2.4 amu^½ Å in mass-weighted distance, and give 0.94 eV to phonons, so the emission peaks at 2.07 eV. Of that relaxation, 0.41 eV is the correction for the cell's size, mostly for the ions' polarisation beyond it. The motion and its forces are only those within the cell. By the forces that set off that motion, the phonons' mean energy is 56 meV, and so the Huang–Rhys factor is 17. That makes the band 0.54 eV wide at half its height in the cold, and 0.61 eV at 300 K. The two states' parabolas cross 1.1 eV up, which is the classical barrier to capture without light. Any error in HSE06's gap passes into these energies. Stiff modes rule the phonons' mean energy, so the Huang–Rhys factor is a lower bound. This isn't the light of a transition within Nb's own d or f shells, which wasn't calculated. The hole is taken from its band's edge, though by this method it first traps itself in this crystal, by 1.09 eV, which would lower the zero-phonon line by as much. In our tests in GaN, this method's emission peaks were 0.15 to 0.9 eV too low.", "Where Nb has a partly filled d or f shell, its levels are less sure, since r²SCAN misplaces such a shell. At a charge of −1 a state with two unpaired electrons lay lowest in PBEsol, but had some of its charge in a band. So the one that was kept, with no unpaired electrons, may be an excited state, and that charge more stable than it seems. At a charge of −1 the extra electrons spread widely from each of the search's usual starting structures that settled in PBEsol, whose conduction band lies too low. So four distorted starting structures were relaxed again at a k-point where that band lies 0.07 eV higher. None gave a settled structure with those electrons localised in the gap. A DX centre isn't ruled out.", "With the Fermi level at the valence-band top, the formation energy is 7.39 eV at a charge of −1. By these runs that charge is never stable, and in a larger cell the defect may not keep it.", "F₂ is taken as no richer than at 1000 K and 1 bar, and all else is at 0 K. With the Fermi level less than 1.07 eV above the valence-band top its energy is below zero, so it would form until it had pushed the Fermi level back.", "The remaining notes are on the crystal's structure and ground state.", "The crystal lies 11 meV per atom above another structure of this formula, one built by analogy with a form of Li₂HfF₆, in space group P-31m."]}, "run_times": {"this_property": ["Our DFT code, r²SCAN single point, 2 runs (18 atoms): 8 s (36 k-points) and 12 s (150 k-points) on 4 vCPUs (Intel Xeon).", "Our DFT code, HSE06 single point with band energies (18 atoms, 75 k-points, bands at 1 k-point): 80 s on 16 vCPUs (Intel Xeon).", "Our DFT code, r²SCAN single point with band energies (18 atoms, 64 k-points, bands at 4 k-points): 11 s on 4 vCPUs (Intel Xeon).", "Our DFT code, r²SCAN DFPT Γ-point phonons, permittivity and Born charges with their ground state (18 atoms, 64 k-points, further k-points of its own for the field's response): 52 s on 16 vCPUs (AMD EPYC).", "pydefect, finite-size charge corrections, 14 runs: 2 to 3 s each on 4 vCPUs (AMD EPYC), summing to 36 s.", "Our DFT code, r²SCAN single point, 4 runs (72 atoms, 1 k-point): from 20 s (charged cell) to 57 s (spin-polarised) on 4 vCPUs (Intel Xeon), summing to 2.1 min.", "Its runs, timed or not, include those on the perfect crystal, and any on an element, but not those behind its hull of competing phases."]}}